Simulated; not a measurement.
{"series": "Permittivity and gap: rutile TiO₂ with 2 La for Ti and 1 O vacancy in 8 formula units, in the lowest arrangement found, as a (101) film clamped to the lattice of an electrode", "what_changes": "the electrode", "about": "These values are gathered from the members' own records, and the series may have further members that aren't given here. A pair of members is compared in the methods that have both. The methods disagree on it if two put it in opposite orders, each by more than any stated margin, and it's otherwise too close to tell if one is within that margin. Signs are counted likewise. A percentage is null where the mean size is within the margin. Agreement between methods doesn't show that they're right.", "quantities": [{"quantity": "1000 over the static permittivity normal to the film", "methods_and_checks": ["DFT in VASP at 0 K, in small ordered cells, from structures that the learned potential PET-MAD proposed. Each functional has its own relaxations. A ferroelectric cell's permittivity is that of one frozen domain. So a dopant or strain that makes it more polar can lower it here, and yet raise it at room temperature, by bringing the Curie point nearer. No such permittivity has a check against measurements. Of the checks against measurements that bear on such cells, r²SCAN+rVV10 passed 1 and missed 4, as the members' records say. It missed the check of changes with doping and alloying. A doped cell is one arrangement in one shape of cell, either of which can decide the sign of a change. Undoped rutile TiO₂ is much too soft here. Its permittivity in r²SCAN+rVV10 is about 270 along a and 440 along c, against a measured 90 and 167 at room temperature, and 115 and 251 at 4 K (Samara and Peercy). So it probably turns polar too readily with strain or dopants. In PBEsol even the stress-free crystal distorts, by its vibration at (½, ½, ¼), which the real one doesn't."], "members": [{"member": "MoO₂", "note": "By formal charges, its ions' shifts give a polarisation in µC/cm² of 10.9 in r²SCAN+rVV10, 10 in PBEsol and 10.6 in the LDA. Since the film keeps the shear of its dopants' order, lengths in its plane differ by up to 8.3% in r²SCAN+rVV10 from those of an unsheared film on that electrode, whose permittivity could differ by tens of percent. Its own record lists a doubt.", "r²SCAN+rVV10": 32.7, "PBEsol": 31.0, "LDA": 36.6}, {"member": "SnO₂", "note": "By formal charges, its ions' shifts give a polarisation in µC/cm² of 11.8 in r²SCAN+rVV10, 10.6 in PBEsol and 11.5 in the LDA. Since the film keeps the shear of its dopants' order, lengths in its plane differ by up to 7.8% in r²SCAN+rVV10 from those of an unsheared film on that electrode, whose permittivity could differ by tens of percent. Its own record lists a doubt.", "r²SCAN+rVV10": 33.4, "PBEsol": 32.7, "LDA": 37.2}], "agreement": {"margin": 0.5, "all methods": {"on_each_member's_sign": {"agree": 2, "disagree": 0}, "on_each_pair's_order": {"agree": 1, "disagree": 0}}, "PBEsol against r²SCAN+rVV10": {"on_each_member's_sign": {"agree": 2, "disagree": 0}, "on_each_pair's_order": {"agree": 1, "disagree": 0}, "mean_difference": -1.2, "mean_absolute_difference_as_percent_of_the_mean_size": 3.6, "mean_absolute_difference_in_changes_between_members_as_percent_of_their_mean_size": 142.9}, "LDA against r²SCAN+rVV10": {"on_each_member's_sign": {"agree": 2, "disagree": 0}, "on_each_pair's_order": {"agree": 1, "disagree": 0}, "mean_difference": 3.85, "mean_absolute_difference_as_percent_of_the_mean_size": 11.6, "mean_absolute_difference_in_changes_between_members_as_percent_of_their_mean_size": 14.3}}}, {"quantity": "1000 over the mean static permittivity", "methods_and_checks": ["DFT in VASP at 0 K, in small ordered cells, from structures that the learned potential PET-MAD proposed. Each functional has its own relaxations. A ferroelectric cell's permittivity is that of one frozen domain. So a dopant or strain that makes it more polar can lower it here, and yet raise it at room temperature, by bringing the Curie point nearer. No such permittivity has a check against measurements. Of the checks against measurements that bear on such cells, r²SCAN+rVV10 passed 1 and missed 4, as the members' records say. It missed the check of changes with doping and alloying. A doped cell is one arrangement in one shape of cell, either of which can decide the sign of a change. Undoped rutile TiO₂ is much too soft here. Its permittivity in r²SCAN+rVV10 is about 270 along a and 440 along c, against a measured 90 and 167 at room temperature, and 115 and 251 at 4 K (Samara and Peercy). So it probably turns polar too readily with strain or dopants. In PBEsol even the stress-free crystal distorts, by its vibration at (½, ½, ¼), which the real one doesn't."], "members": [{"member": "MoO₂", "note": "By formal charges, its ions' shifts give a polarisation in µC/cm² of 10.9 in r²SCAN+rVV10, 10 in PBEsol and 10.6 in the LDA. Since the film keeps the shear of its dopants' order, lengths in its plane differ by up to 8.3% in r²SCAN+rVV10 from those of an unsheared film on that electrode, whose permittivity could differ by tens of percent. Its own record lists a doubt.", "r²SCAN+rVV10": 43.2, "PBEsol": 41.3, "LDA": 45.8}, {"member": "SnO₂", "note": "By formal charges, its ions' shifts give a polarisation in µC/cm² of 11.8 in r²SCAN+rVV10, 10.6 in PBEsol and 11.5 in the LDA. Since the film keeps the shear of its dopants' order, lengths in its plane differ by up to 7.8% in r²SCAN+rVV10 from those of an unsheared film on that electrode, whose permittivity could differ by tens of percent. Its own record lists a doubt.", "r²SCAN+rVV10": 43.2, "PBEsol": 42.2, "LDA": 45.6}], "agreement": {"margin": 0.5, "all methods": {"on_each_member's_sign": {"agree": 2, "disagree": 0}, "on_each_pair's_order": {"agree": 0, "disagree": 0, "too_close_to_tell": 1}}, "PBEsol against r²SCAN+rVV10": {"on_each_member's_sign": {"agree": 2, "disagree": 0}, "on_each_pair's_order": {"agree": 0, "disagree": 0, "too_close_to_tell": 1}, "mean_difference": -1.45, "mean_absolute_difference_as_percent_of_the_mean_size": 3.4, "mean_absolute_difference_in_changes_between_members_as_percent_of_their_mean_size": null}, "LDA against r²SCAN+rVV10": {"on_each_member's_sign": {"agree": 2, "disagree": 0}, "on_each_pair's_order": {"agree": 0, "disagree": 0, "too_close_to_tell": 1}, "mean_difference": 2.5, "mean_absolute_difference_as_percent_of_the_mean_size": 5.8, "mean_absolute_difference_in_changes_between_members_as_percent_of_their_mean_size": null}}}, {"quantity": "the permittivity between fields of ±1 MV/cm normal to the film", "methods_and_checks": ["DFT in VASP at 0 K, in small ordered cells, from structures that the learned potential PET-MAD proposed. Each functional has its own relaxations. Of the checks against measurements that bear on such cells, r²SCAN+rVV10 passed none and missed 1, as the members' records say. A doped cell is one arrangement in one shape of cell, either of which can decide the sign of a change."], "members": [{"member": "MoO₂", "note": "Since the film keeps the shear of its dopants' order, lengths in its plane differ by up to 8.3% in r²SCAN+rVV10 from those of an unsheared film on that electrode, whose permittivity could differ by tens of percent. Its own record lists a doubt.", "r²SCAN+rVV10": 30.6, "PBEsol": 32.2, "LDA": 27.2}, {"member": "SnO₂", "note": "Since the film keeps the shear of its dopants' order, lengths in its plane differ by up to 7.8% in r²SCAN+rVV10 from those of an unsheared film on that electrode, whose permittivity could differ by tens of percent. Its own record lists a doubt.", "r²SCAN+rVV10": 29.8, "PBEsol": 30.5, "LDA": 26.8}], "agreement": {"margin": 0.8, "all methods": {"on_each_member's_sign": {"agree": 2, "disagree": 0}, "on_each_pair's_order": {"agree": 0, "disagree": 0, "too_close_to_tell": 1}}, "PBEsol against r²SCAN+rVV10": {"on_each_member's_sign": {"agree": 2, "disagree": 0}, "on_each_pair's_order": {"agree": 0, "disagree": 0, "too_close_to_tell": 1}, "mean_difference": 1.15, "mean_absolute_difference_as_percent_of_the_mean_size": 3.8, "mean_absolute_difference_in_changes_between_members_as_percent_of_their_mean_size": 112.5}, "LDA against r²SCAN+rVV10": {"on_each_member's_sign": {"agree": 2, "disagree": 0}, "on_each_pair's_order": {"agree": 0, "disagree": 0, "too_close_to_tell": 1}, "mean_difference": -3.2, "mean_absolute_difference_as_percent_of_the_mean_size": 10.6, "mean_absolute_difference_in_changes_between_members_as_percent_of_their_mean_size": 50.0}}}, {"quantity": "the gap, in eV", "methods_and_checks": ["DFT in VASP at 0 K, in small ordered cells, from structures that the learned potential PET-MAD proposed. Each functional has its own relaxations, but for the hybrids and any G₀W₀, which are on the r²SCAN+rVV10 structures. Of the checks against measurements that bear on such cells, HSE06 passed 1 and missed none, as the members' records say. A doped cell is one arrangement in one shape of cell, either of which can decide the sign of a change."], "members": [{"member": "MoO₂", "note": "Since the film keeps the shear of its dopants' order, lengths in its plane differ by up to 8.3% in r²SCAN+rVV10 from those of an unsheared film on that electrode, whose permittivity could differ by tens of percent. Its own record lists a doubt.", "r²SCAN+rVV10": 3.24, "PBEsol": 2.85, "LDA": 2.8, "HSE06": 4.48, "dielectric-dependent hybrid": 4.67}, {"member": "SnO₂", "note": "Since the film keeps the shear of its dopants' order, lengths in its plane differ by up to 7.8% in r²SCAN+rVV10 from those of an unsheared film on that electrode, whose permittivity could differ by tens of percent. Its own record lists a doubt.", "r²SCAN+rVV10": 3.21, "PBEsol": 2.81, "LDA": 2.77, "HSE06": 4.45, "dielectric-dependent hybrid": 4.63}], "agreement": {"margin": 0.02, "all methods": {"on_each_member's_sign": {"agree": 2, "disagree": 0}, "on_each_pair's_order": {"agree": 1, "disagree": 0}}, "PBEsol against r²SCAN+rVV10": {"on_each_member's_sign": {"agree": 2, "disagree": 0}, "on_each_pair's_order": {"agree": 1, "disagree": 0}, "mean_difference": -0.395, "mean_absolute_difference_as_percent_of_the_mean_size": 12.2, "mean_absolute_difference_in_changes_between_members_as_percent_of_their_mean_size": 33.3}, "LDA against r²SCAN+rVV10": {"on_each_member's_sign": {"agree": 2, "disagree": 0}, "on_each_pair's_order": {"agree": 1, "disagree": 0}, "mean_difference": -0.44, "mean_absolute_difference_as_percent_of_the_mean_size": 13.6, "mean_absolute_difference_in_changes_between_members_as_percent_of_their_mean_size": 0.0}, "HSE06 against r²SCAN+rVV10": {"on_each_member's_sign": {"agree": 2, "disagree": 0}, "on_each_pair's_order": {"agree": 1, "disagree": 0}, "mean_difference": 1.24, "mean_absolute_difference_as_percent_of_the_mean_size": 38.4, "mean_absolute_difference_in_changes_between_members_as_percent_of_their_mean_size": 0.0}, "dielectric-dependent hybrid against r²SCAN+rVV10": {"on_each_member's_sign": {"agree": 2, "disagree": 0}, "on_each_pair's_order": {"agree": 1, "disagree": 0}, "mean_difference": 1.42, "mean_absolute_difference_as_percent_of_the_mean_size": 44.2, "mean_absolute_difference_in_changes_between_members_as_percent_of_their_mean_size": 33.3}}}]}